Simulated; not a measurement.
{"formula": "LaOF", "space_group": "R-3m", "property": "lattice thermal conductivity", "of": {"temperature_K": 300}, "method": {"name": "the phonons' Boltzmann equation with three-phonon, four-phonon and isotope scattering, and wave-like tunnelling between branches, on forces from r²SCAN", "program": "The DFT code, phono3py 4.13 and FourPhonon 1.3, with our own scripts for the force constants", "known_error": "In our test of r²SCAN near 300 K on 44 crystals that are bonded in three dimensions, it lay typically 13% above single crystals' measured values and 50% above polycrystals', and one in ten was off by a factor of 2."}, "notes": ["The crystal is taken as perfectly ordered, and any mixing of its elements on one kind of site, as in a solid solution, would usually lower the conductivity, and greatly if their masses differ widely.", "The conductivity is a mean over directions, for the perfect lattice as it is at 0 K, whether or not that survives to this temperature.", "The force constants were fitted to the forces in 124 randomly displaced supercells, with Born charges found by perturbation theory with r²SCAN.", "The strongest bonds set the cubic forces' share, which says little of a loosely held atom.", "The carriers' medians are weighted by the heat that each mode carries, and that of the free path needn't be the product of the other two. These medians follow whichever modes still carry the heat, so more scattering can raise them.", "Branches are counted from the lowest at each wavevector.", "The phonons' mesh has 2,025 wavevectors, and a listed mode's share of the heat is that of all its equivalent wavevectors together. The modes nearest Γ also stand for the longer waves that the mesh misses, so their shares, and those of the lowest frequencies, depend on the mesh.", "Tunnelling between branches is in the conductivity, and is left out of the shares of the heat and of the medians.", "The grains' walls are taken to scatter every phonon. The values by axis within one grain have the bulk crystal's tunnelling.", "Wavevectors q are in the reciprocal axes of the conventional cell.", "The remaining notes are on the crystal's structure and ground state.", "The gap in r²SCAN is typically 20 to 30% too narrow, by our tests."], "structure": {"cell": {"a": 4.049, "c": 20.224}, "sites": [["La", "6c", 0, 0, 0.2419], ["O", "6c", 0, 0, 0.1228], ["F", "6c", 0, 0, 0.3706]], "relaxed_in": "r²SCAN", "starting_structure": "a calculated one from the Materials Project"}, "values": {"conductivity_W_per_m_K": 7.1, "conductivity_by_axis_W_per_m_K": {"a": 8.2, "b": 8.2, "c": 5.0}, "isotopically_pure_conductivity_W_per_m_K": 7.1, "conductivity_in_100_nm_grains_W_per_m_K": 4.9, "conductivity_by_axis_within_one_100_nm_grain_W_per_m_K": {"a": 5.7, "b": 5.7, "c": 3.4}, "frequency_below_which_heat_is_carried_in_100_nm_grains_cm-1": {"50%": 95, "90%": 225}, "percent_of_heat_by_the_lowest_three_branches_in_100_nm_grains": 65, "lattice_thermal_diffusivity_mm2_per_s": 3.1, "isochoric_heat_capacity_MJ_per_m3_K": 2.26, "heat_carriers": {"median_free_path_nm": 24, "median_speed_km_per_s": 2.8, "median_lifetime_ps": 8.2, "percent_of_heat_capacity_that_carries_half_the_heat": 1.8}, "frequency_below_which_heat_is_carried_cm-1": {"50%": 69, "90%": 178}, "percent_of_heat_by_frequency_cm-1": {"0 to 50": 36, "50 to 100": 30, "100 to 150": 20, "150 to 200": 5, "200 to 250": 2, "250 to 300": 3, "over 300": 2}, "percent_of_heat_by_branch": {"1": 24, "2": 28, "3": 23, "4": 7, "5": 7, "6": 2, "7 to 18": 9}, "modes_that_carry_the_most_heat": [{"branch": 3, "at": "q = (1/15, 0, 0)", "equivalent_wavevectors": 6, "frequency_cm-1": 35, "speed_km_per_s": 5.5, "lifetime_ps": 49, "percent_of_heat": 5.2}, {"branch": 1, "at": "q = (1/15, 0, 0)", "equivalent_wavevectors": 6, "frequency_cm-1": 19, "speed_km_per_s": 3.0, "lifetime_ps": 140, "percent_of_heat": 4.1}, {"branch": 2, "at": "q = (1/15, 0, 0)", "equivalent_wavevectors": 6, "frequency_cm-1": 19, "speed_km_per_s": 3.1, "lifetime_ps": 98, "percent_of_heat": 3.3}, {"branch": 3, "at": "q = (1/15, 0, 1/3)", "equivalent_wavevectors": 6, "frequency_cm-1": 48, "speed_km_per_s": 5.5, "lifetime_ps": 23, "percent_of_heat": 2.0}, {"branch": 2, "at": "q = (0, 1/15, 1/3)", "equivalent_wavevectors": 6, "frequency_cm-1": 26, "speed_km_per_s": 3.0, "lifetime_ps": 62, "percent_of_heat": 1.7}, {"branch": 1, "at": "q = (0, 1/15, 1/3)", "equivalent_wavevectors": 6, "frequency_cm-1": 24, "speed_km_per_s": 3.0, "lifetime_ps": 57, "percent_of_heat": 1.4}, {"branch": 3, "at": "q = (1/15, 1/15, 1/3)", "equivalent_wavevectors": 12, "frequency_cm-1": 67, "speed_km_per_s": 5.2, "lifetime_ps": 11, "percent_of_heat": 1.4}, {"branch": 1, "at": "q = (1/15, 0, 1/3)", "equivalent_wavevectors": 6, "frequency_cm-1": 23, "speed_km_per_s": 2.8, "lifetime_ps": 60, "percent_of_heat": 1.3}], "heat_capacity_weighted_anharmonic_linewidth_percent_of_frequency": 2.2, "cubic_forces_at_classical_thermal_displacements_percent_of_harmonic": 15, "four_phonon_percent_of_heat_carrying_phonons_scattering": 4, "tunnelling_percent_of_conductivity": 3}, "ground_state": {"method": "r²SCAN", "program": "dft", "energy_above_hull_meV_per_atom": 0, "magnetic_order": "none"}, "notes_on_the_results": {"notes": ["The conductivity would be 5% higher without four-phonon scattering, and unchanged in the relaxation-time approximation.", "Our own correction for the longest sound waves, which phono3py's mesh samples poorly, gives 10% of the conductivity.", "Tunnelling isn't calculated again for the mean values without four-phonon scattering, with one isotope of each element and in grains, but is held at 0.23 W/(m K).", "By the fitted force constants, the lowest optical mode at Γ is 101 cm⁻¹, moving the atoms mostly perpendicular to c, with 96% of its kinetic energy on La; and the lowest mode of the waves that double the cell, at q = (0, 0, 3/2), is 56 cm⁻¹, moving the atoms mostly perpendicular to c, with 88% of its kinetic energy on La.", "A separate calculation of its harmonic spectrum, by frozen waves, found no imaginary mode at its own wavevectors."]}, "run_times": {"this_property": ["Drawing of randomly displaced supercells: 1 s on 4 vCPUs (Intel Xeon).", "r²SCAN single point, 128 runs: from 5 s (18 atoms, 2×2×2 k-mesh) to 27 s (30 atoms, 12 k-points) on 4 vCPUs (AMD EPYC), summing to 28 min.", "r²SCAN DFPT permittivity and Born charges with their ground state (6 atoms, 108 k-points, further k-points of its own for the field's response): 14 s on 4 vCPUs (AMD EPYC).", "phono3py and FourPhonon, phonon Boltzmann transport with three-phonon scattering and randomly sampled four-phonon processes, after a fit of force constants to given forces (6 atoms, 2,025 three-phonon q-points): 2.6 min on 16 vCPUs (AMD EPYC).", "Together these used 2.6 vCPU-hours."]}}